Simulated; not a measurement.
{"fragment": "SiHI2", "formula": "SiHI2", "covered_by": "Br*, 10 in the cell, or 6.5 a nm²", "face": "NbSi₂(10-12)", "about": "Part of a network of reactions for the thermal atomic layer deposition of NbSi2 on itself. The slab was cut from the crystal at rev-vdW-DF2's lattice (a = 4.810, c = 6.607 Å), and is 7.6 Å thick, with its lowest 52% of atoms held and Si outermost. In rev-vdW-DF2 it had the lowest surface energy, by only 1 to 3%, of 24 endings of 6 low-index faces that aren't polar, each in its smallest cell, at chemical potentials midway between those of the film's equilibria with its two neighbouring solids. In rev-vdW-DF2's tests of this slab with Cl, CO and an adatom, a finer k-mesh than the energies' moved an energy of adsorption by up to 0.006 eV (0.5%), a wider cell (where the site was the same) by 0.01 eV (1.0%), and more held layers by 0.03 eV (2.5%), where the percentages are of those energies' mean size.", "method": "Plane-wave PAW DFT in our DFT code. rev-vdW-DF2 made the structures and vibrations, from starts that learned potentials proposed, and r²SCAN+rVV10, optB88-vdW and RPBE are single points on those structures. optB88-vdW is close kin to rev-vdW-DF2, so their agreement shows little. RPBE has no dispersion, so it binds large fragments too weakly, to the slab and to each other. A star marks what is adsorbed. Energies are electronic, with no zero-point energy unless they say so. PET-MAD ran with D3 dispersion. The slab is Nb27Si60, with its lowest 45 atoms held, in a cell of 1.53 nm² by 25 Å, with a dipole correction. Its k-mesh is 2×2 shifted for structures and 3×3 shifted for energies, which are extrapolated from a Gaussian smearing of 0.2 eV. Each energy had a search for lower electronic states. rev-vdW-DF2's also tested for a magnet, and the other methods have spin only where it found one. In a bond or a structure the slab's atoms are marked (s) and the layer's (l), and z is from the slab's highest atom under the layer alone. Atoms count as bonded within 1.22 times the sum of their covalent radii plus 0.1 Å, and hollows of different stacking aren't told apart. Wavenumbers are with the slab held still, so by the reduced mass the stretch of a bond to one of its atoms is too low, by up to about half where that atom is much the lighter. The layer is held still too, so the stretch of a heavy atom's bond to one of its light atoms can be several times too low. The layer's copies are spectators, and whatever the equation names is added to them. Every structure has that same count, which stay whole on the slab but are arranged anew, and its energy is taken against the layer alone, as its own search arranged it, which needn't be the lowest way. What is added can squeeze the spectators into the rest of a small cell, which can cost more than on a wide face at this coverage. Only a metal atom that is added, bare or in a complex, may bond to spectators, and not if one of its ligands is their like. Any other bond to one counts as another species, and so as another step. Whether such a layer would form, or last at a process's temperature, isn't tested here.", "the_layer_alone_in_rev-vdW-DF2": {"copies_by_their_bonds": {"Br to 1 Nb and 1 Si": 6, "Br to 1 Si": 3, "Br to 1 Nb and 2 Si": 1}, "it_rebuilds_the_face": "It moves atoms of the slab by up to about 1.2 Å."}, "known_errors": ["Against 9 binding energies of H, O and small molecules on Ru, Rh and Ir, derived from measurements, the mean absolute error was 0.33 eV (29% of the mean size) in rev-vdW-DF2, 0.49 (43%) in r²SCAN+rVV10, 0.33 (29%) in optB88-vdW and 0.29 (25%) in RPBE. In rev-vdW-DF2, all of them were too strong. RPBE's error is mostly that of NH₃ and two alkanes, which it binds too weakly or not at all. In rev-vdW-DF2, 7 differences between them of over 0.2 eV (0.61 on average) were 25% off, and 100% had the right sign. So rev-vdW-DF2 missed our pass mark (0.2 eV and 25%, with differences under 50% off and 85% right in sign). Trends between faces are barely tested. No measured case had a halogen, a precursor or a large ligand, or was on Mo or a compound.", "That check is of clean faces. Among spectators only two values were checked, water's binding among O on Ru and CO's barrier to burning among O on Rh (with 0.44 of a layer, against the measured 0.5), and the mean absolute error was 0.18 eV (20% of the mean size) in rev-vdW-DF2, 0.33 (37%) in r²SCAN+rVV10, 0.18 (21%) in optB88-vdW and 0.27 (30%) in RPBE. These are too few for a pass.", "A lower arrangement may exist. A fragment that is no step's reactant has seldom had such a start.", "Of 161 random states and tops on covered faces, a search twice as long from another seed found one lower by over 0.1 eV for 29 (18%), by 1.12 eV at most, and only a higher one for 25. It found one for 1 of the 2 that had none.", "In 14 random cases with no spin in the narrower cells, VASP's r²SCAN+rVV10 gave the saddles' heights over their two ends within 0.008 eV of this program's on average (1.0% of their mean size), and 0.04 eV at worst."], "search": "The learned potential PET-MAD relaxed 56 starts, and then 32 changes to the lowest. Some were set aside, as it bonded to a spectator (7 starts); it broke up (5 starts); a spectator rose out of contact with the slab (3 starts). Another learned potential relaxed the lowest again. DFT relaxed 3 of the proposed structures.", "reaction": "2 HI(g) + SiH4(g) → SiHI2* + 2.5 H2(g)", "its_energy_eV": {"covered": {"rev-vdW-DF2": -1.4, "r²SCAN+rVV10": -1.39, "optB88-vdW": -1.51, "RPBE": 0.21, "range": "1.72 eV, 153% of their mean size (0.12 eV without RPBE)", "signs": "differ, but only by RPBE's"}, "clean": {"rev-vdW-DF2": -2.64, "r²SCAN+rVV10": -2.62, "optB88-vdW": -2.62, "RPBE": -1.5}}, "rise_from_the_clean_face_eV": {"rev-vdW-DF2": 1.24, "r²SCAN+rVV10": 1.23, "optB88-vdW": 1.11, "RPBE": 1.71, "range": "0.60 eV, 45% of their mean size (0.13 eV without RPBE)", "signs": "agree"}, "in_rev-vdW-DF2": {"bonded": "I to 1 Nb; Si to 1 Si", "bonded_on_the_clean_face": "Si to 1 Nb; I to 1 Nb and 1 Si", "bonds_to_the_slab_Å": {"I1–Nb(s)": [3.05], "Si2–Si(s)": [2.33]}, "own_bonds_Å": {"I1–Si2": 2.52, "Si2–H3": 1.49, "Si2–I4": 2.47}, "bader_charge_e": -0.11, "bader_charges_e": {"I1": -0.39, "Si2": 1.33, "H3": -0.61, "I4": -0.45}, "work_function_eV": {"the_layer_alone": 4.99, "with_it": 5.09}, "wavenumbers_cm-1": "21 38 56 61 80 97 212 323 376 648 678 2159", "to_the_nearest_spectators_Å": ["H3–Br(l) 2.83", "I1–Br(l) 3.60", "I1–Br(l) 3.85"], "structure_Å": "I1 0.00 0.00 2.00; Si2 -1.57 -1.97 1.92; H3 -0.58 -3.09 2.00; I4 -2.89 -2.09 4.01; Nb(s) 0.11 -0.53 -1.01; Si(s) -2.28 -1.85 -0.30; Br(l) -0.57 -5.92 2.15; Br(l) 1.99 2.93 1.31; Br(l) 2.44 -2.97 1.95"}, "doubts": ["Some of these results are doubtful; see the notes after them."], "notes_on_the_results": {"doubts": ["SiHI2*, with the layer, moves an atom of the slab by about 1.11 Å, so it doesn't simply lie on the face as that was cut.", "In rev-vdW-DF2 2 of 5 starts of SiHI2* on the clean face didn't stay as they were. The lowest of those became SiHI* + I*, 0.64 eV below the given state, which may be short-lived."]}, "run_times": ["a search for a fragment's layers with the learned potential PET-MAD (109 atoms): 3,248 s on 16 vCPUs (AMD EPYC).", "anneals by molecular dynamics, and relaxations with a learned potential, and not DFT (97 atoms): 101 s on one shared H100.", "relaxations with a learned potential, and not DFT, 2 runs (97 to 101 atoms): 2 s each on one shared H100.", "rev-vdW-DF2 relaxation of a slab in our DFT code, 8 runs (97 to 101 atoms): 84 to 154 s each on 16 vCPUs (AMD EPYC).", "rev-vdW-DF2 single point on a slab in our DFT code, with a search for lower electronic states, 3 runs (97 to 101 atoms): 35 to 429 s each on 16 vCPUs (AMD EPYC).", "a search for a fragment's poses with the learned potential PET-MAD (91 atoms): 613 s on 16 vCPUs (AMD EPYC).", "a search for a fragment's poses among spectators with the learned potential PET-MAD (101 atoms): 304 s on 16 vCPUs (AMD EPYC).", "r²SCAN+rVV10 single point on a slab in our DFT code, with a search for lower electronic states, 2 runs (97 to 101 atoms): 182 to 219 s each on 16 vCPUs (AMD EPYC).", "optB88-vdW single point on a slab in our DFT code, with a search for lower electronic states, 2 runs (97 to 101 atoms): 50 to 81 s each on 16 vCPUs (AMD EPYC).", "RPBE single point on a slab in our DFT code, with a search for lower electronic states, 2 runs (97 to 101 atoms): 42 to 69 s each on 16 vCPUs (AMD EPYC).", "rev-vdW-DF2 force constants of an adsorbate by finite differences in our DFT code (101 atoms): 572 s on 16 vCPUs (AMD EPYC)."]}